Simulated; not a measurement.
{"formula": "Li2MoCl6", "space_group": "R-3", "property": "relaxed structure and formation energy", "method": {"name": "r²SCAN+U+rVV10 (U = 2.7 eV on Mo)", "program": "dft", "known_error": "On oxides and halides with a U in our tests, it missed measured formation enthalpies by 0.03 eV per atom and volumes by 2% on average. Its competing phases and elements may have used any of our builds. Put on one zero, their energies agreed within 0.13 meV per atom in nine of ten, but about one magnetic run in fifty ended in another state."}, "notes": ["A learned potential took the relaxation's first steps, and DFT finished it. No distortion of lower symmetry was looked for, except any that an order of spins or orbitals brings, so the crystal may be unstable against one.", "The hull is built from a list of measured and predicted phases of these elements, in the same method. Most of those were relaxed by a learned potential and then loosely by DFT, which in a few left the potential's cell as it was.", "The energies of the metals with a U, and of O₂, F₂ and Cl₂, each have a shift that is fitted to measured formation enthalpies.", "The formation energy is relative to bcc Li, Mo's fitted energy and Cl₂'s fitted energy.", "r²SCAN+U+rVV10 can choose the wrong magnetic order, or give one to a crystal that really has none."], "caution": "Some of these results are doubtful; see the notes after them.", "structure": {"cell": {"a": 6.225, "c": 17.212}, "sites": [["Li", "6c", 0, 0, 0.3326], ["Mo", "3a", 0, 0, 0], ["Cl", "18f", -0.002, 0.3162, 0.9206]], "relaxed_in": "r²SCAN+U+rVV10 (U = 2.7 eV on Mo)", "before_relaxation": {"source": "a calculated one, made by putting other elements into a structure from the Materials Project or the Crystallography Open Database and relaxing it with the learned potential PET-OMat", "space_group": "R-3", "cell": {"a": 6.302, "c": 18.804}, "sites": [["Li", "6c", 0, 0, 0.3324], ["Mo", "3a", 0, 0, 0], ["Cl", "18f", 0.0001, 0.3124, 0.9274]]}}, "values": {"formation_energy_eV_per_atom": -1.524, "energy_above_hull_meV_per_atom": 0, "band_gap_eV": 1.0, "gap_is_direct": false, "least_direct_gap_eV": 1.27, "density_g_per_cm3": 2.78, "volume_Å3_per_atom": 21.39, "magnetic_order": "ferromagnetic", "kind_of_order_is_decided_in_this_method": true, "net_moment_μB_per_formula_unit": 2.0, "dimensions_of_bonding": 2, "is_polar": false, "nearest_neighbours_Å": {"Mo–Cl": 2.4, "Li–Cl": 2.53}, "neighbours": {"Li": "6 Cl at 2.53 Å [LiCl₆ octahedron, angles 84 to 94°]", "Mo": "6 Cl at 2.40 Å [MoCl₆ octahedron]", "Cl": "1 Mo at 2.40 Å and 2 Li at 2.53 Å"}, "shortest_distances_of_other_pairs_Å": {"Li–Mo": 3.59, "Li–Li": 3.59}, "lowest_mixture_of_other_formulas": [{"formula": "Li5MoCl8", "space_group": "Cmmm", "share_of_atoms": 0.622, "formation_energy_eV_per_atom": -1.854, "structure_is_by_analogy": true}, {"formula": "MoCl5", "space_group": "P-1", "share_of_atoms": 0.333, "formation_energy_eV_per_atom": -0.9, "structure_is_from": "the Materials Project"}, {"formula": "MoCl3", "space_group": "C2/m", "share_of_atoms": 0.044, "formation_energy_eV_per_atom": -1.308, "structure_is_from": "the Materials Project"}], "energy_above_that_mixture_meV_per_atom": -12}, "notes_on_the_results": {"notes": ["Through its 6 Cl, Li shares edges with 3 Li and 3 Mo. Through its 6 Cl, Mo shares edges with 6 Li.", "The strongest bonds, judged by their lengths, form layers, and the shortest contact between those is Cl–Cl at 3.61 Å.", "Another structure of this formula, one built by analogy with a form of K₂MoCl₆, in space group Fm-3m, lies 243 meV per atom above the crystal.", "The relaxed crystal is itself among the listed phases, one from our own calculations.", "Occupations of the d shells' natural orbitals, out of 1 for each spin, with U = 2.7 eV on Mo: Mo, majority 0.99 × 2, 0.44 × 2, 0.29 and minority 0.38 × 2, 0.19, 0.15 × 2.", "The electrons with a U may settle in several states, and this is the lowest that a search found in this cell.", "The band gap is indirect, from a point near k = (0.5, 0.02, 0.01) to Γ. Both edges of the gap belong to the majority spin. The least direct gap within one spin lies at the zone-boundary point k = (0.5, 0, 0.5). Here k is in the reciprocal axes of the conventional cell.", "The gap in r²SCAN+U+rVV10 may be too narrow, but a U on Mo or W can also open a gap in a crystal that is really a metal."]}, "run_times": {"relaxation_and_ground_state": ["r²SCAN+U+rVV10 single point, 6 runs (spin-polarised): from 7 s (9 atoms, 3×3×3 k-mesh, light settings) to 16 s (9 atoms, 4×4×4 k-mesh) on 4 vCPUs, summing to 64 s.", "r²SCAN+U+rVV10 single point, 8 runs (spin-polarised, light settings): from 6 s (9 atoms, 162 k-points) to 19 s (18 atoms, 100 k-points) on 16 vCPUs, summing to 82 s.", "r²SCAN+U+rVV10 search for the lowest filling of the orbitals, 2 runs (9 atoms, 16 k-points, spin-polarised, light settings): 13 to 79 s each on 4 vCPUs (Intel Xeon).", "r²SCAN+U+rVV10 relaxation, 5 runs (spin-polarised): from 10 s (9 atoms, 6×6×6 k-mesh, 2 steps) to 36 s (18 atoms, 128 k-points, 2 steps) on 16 vCPUs, summing to 90 s.", "r²SCAN+U+rVV10 single point (9 atoms, 4×4×4 k-mesh, light settings): 13 s on 4 vCPUs (Intel Xeon).", "r²SCAN+U+rVV10 single point with band energies, 3 runs (9 atoms, 256 k-points, spin-polarised): from 8 s (bands at 15 k-points) to 11 s (bands at 68 k-points) on 16 vCPUs (AMD EPYC), summing to 29 s.", "Together these used 65 vCPU-minutes."]}}